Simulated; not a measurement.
{"material": "amorphous C₇₈H₂₂ at 2.332 g/cm³", "nominal_atomic_percent": {"C": 78.0, "H": 22.0}, "how_its_cells_were_made": "Learned potentials (NEPs) cooled 6 melts of about 118 atoms (starting temperature 4000 K) at 35 to 560 K/ps, at the stated density. Of several coolings of each, the amorphous one of lowest energy was annealed by the learned potential PET-MAD. The amorphous ones were 6 from NEP89. VASP, in r²SCAN+rVV10 without spin, then relaxed each glass's atoms at 0 K. Springs hindered gas molecules from forming while it was hot. The density is an input. So fast a quench leaves far more dangling bonds than a real film has, and the composition may really crystallise or unmix.", "cell": "Number 6 of 6. One cell's values scatter about the glass's.", "atoms_in_the_cell": {"C": 92, "H": 26}, "structure": {"method": "A learned potential's quench, last relaxed in r²SCAN+rVV10 by our DFT code.", "cubic_cell_side_angstrom": 9.304, "positions_angstrom": {"C": [[0.18, 0.66, 0.05], [0.55, 6.54, 1.24], [0.9, 8.46, 7.46], [2.49, 3.47, 8.45], [7.23, 8.64, 6.29], [8.39, 6.85, 7.47], [9.27, 4.61, 5.25], [5.24, 0.45, 7.17], [2.17, 9.07, 6.9], [8.43, 0.84, 0.91], [8.21, 2.82, 2.52], [3.02, 0.3, 9.18], [8.07, 8.33, 5.06], [2.16, 8.82, 2.41], [1.09, 5.17, 1.77], [2.18, 9.06, 5.37], [5.69, 6.5, 9.02], [9.26, 6.18, 3.49], [7.6, 5.21, 1.45], [4.74, 2.51, 8.5], [5.43, 7.52, 3.92], [6.56, 4.26, 0.97], [6.99, 6.61, 1.98], [5.85, 6.9, 1.15], [0.2, 7.54, 6.78], [7.97, 7.79, 1.92], [7.5, 1.41, 4.36], [4.93, 3.66, 2.64], [7.2, 7.67, 7.35], [0.86, 8.4, 3.12], [6.23, 1.26, 5.1], [5.76, 5.7, 5.41], [8.53, 2.4, 4.88], [0.42, 8.58, 8.86], [0.66, 4.96, 7.68], [5.91, 4.8, 6.39], [6.71, 3.58, 6.09], [0.7, 3.98, 3.98], [6.99, 2.12, 3.12], [6.04, 3.22, 3.66], [3.37, 1.75, 2.74], [0.18, 4.88, 2.93], [0.86, 1.43, 3.15], [1.78, 2.25, 7.88], [3.18, 8.17, 3.28], [3.6, 3.07, 2.74], [0.19, 2.94, 0.44], [3.75, 7.57, 0.54], [1.26, 8.12, 4.6], [2.11, 1.06, 2.69], [4.26, 1.6, 7.29], [0.76, 1.96, 8.99], [0.64, 4.21, 6.5], [1.29, 7.53, 0.32], [2.41, 8.34, 0.89], [8.27, 2.37, 1.08], [7.9, 3.78, 5.11], [0.63, 4.39, 0.56], [3.41, 6.64, 5.22], [6.27, 0.37, 6.26], [2.72, 1.0, 7.72], [4.91, 6.92, 5.25], [1.5, 4.52, 8.68], [4.06, 4.75, 0.5], [7.63, 8.98, 1.35], [0.91, 2.78, 6.68], [0.1, 2.63, 3.6], [8.29, 0.19, 4.17], [3.79, 3.55, 8.86], [0.12, 7.48, 5.36], [4.41, 7.82, 2.92], [5.71, 2.67, 5.27], [9.28, 6.11, 4.81], [7.16, 4.3, 3.87], [8.1, 4.34, 2.63], [4.17, 6.16, 9.07], [6.4, 6.54, 3.36], [6.91, 3.01, 0.52], [8.82, 5.77, 8.22], [2.72, 7.84, 4.64], [5.13, 8.69, 8.07], [5.99, 2.25, 9.02], [0.11, 1.94, 5.98], [6.05, 7.62, 8.12], [8.81, 5.49, 0.43], [4.11, 8.68, 8.97], [5.17, 4.36, 1.47], [0.07, 0.28, 3.38], [6.5, 5.53, 4.2], [4.29, 2.49, 5.94], [9.29, 7.29, 2.48], [4.75, 7.52, 1.6]], "H": [[3.66, 1.99, 5.21], [3.69, 6.09, 8.1], [2.41, 0.7, 4.92], [5.52, 0.81, 4.4], [6.29, 5.63, 8.77], [8.72, 8.18, 8.87], [4.24, 1.08, 2.75], [3.19, 5.78, 4.58], [0.14, 0.88, 6.19], [3.04, 6.39, 6.22], [5.93, 8.48, 4.1], [5.33, 4.82, 7.29], [2.75, 3.7, 2.55], [3.16, 4.82, 1.07], [2.93, 8.31, 7.16], [6.58, 9.05, 1.07], [2.11, 5.18, 2.14], [6.47, 1.35, 8.63], [5.06, 7.63, 6.05], [6.5, 1.43, 2.44], [7.5, 7.57, 4.53], [3.81, 3.45, 6.15], [3.24, 1.13, 0.56], [1.72, 6.91, 8.85], [1.77, 4.01, 4.14], [7.04, 3.07, 7.0]]}}, "density": {"method": "It's an input.", "g_per_cm3": 2.33}, "pressure": {"method": "The static pressure at that density, in r²SCAN+rVV10 by our DFT code.", "known_error": "It was within 1.5 GPa of VASP's in 19 films. It depends on the quench, and isn't a prediction of a deposited film's stress.", "gpa": 4.4}, "thermal_conductivity": {"method": "Calculated by the harmonic theory of Allen and Feldman, in r²SCAN+rVV10 without spin, by our plane-wave PAW DFT code. That relaxed the cell's atoms again at its volume, to 0.003 eV/Å, and found its force constants by perturbation theory, at 500 eV and the k-point (¼, ¼, ¼). They were interpolated to 4×4×4 wavevectors. The long-ranged forces of the Born charges are left out in this cell, where the filled and empty levels at that k-point, which may be a defect's, lie within 0.5 eV, and the levels there are smeared by 0.05 eV. A mode's diffusivity sums its couplings to the others by the heat flux, and we gave that sum's delta function a Gaussian's standard deviation of 2.8 meV, which is four spacings of the lower half of the modes. The modes have Bose–Einstein statistics, and the structure is frozen at every temperature. Anharmonicity, the long free paths of sound waves, any electrons' heat and a film's interfaces are left out.", "known_error": "It failed its check, and can read far too low. For 17 films of silicon nitride, silicon and carbon at room temperature, it gave a median 0.7 of the measured value, and 0.4 to 1.0 for eight in ten. It told them apart no better than one constant does. Hydrogenated silicon came out at a third of the measured value, and a bulk diamond-like carbon at under a tenth. Three carbon films read 0.8 to 1.5 at room temperature, and 0.4 to 0.9 at 100 K.", "cautions": ["Some of these results are doubtful; see the notes after them."], "at_300_k_w_per_m_k": 1.47, "along_x_y_and_z_at_300_k_w_per_m_k": [1.42, 1.6, 1.38], "by_temperature_w_per_m_k": {"100 K": 0.369, "150 K": 0.673, "200 K": 0.972, "250 K": 1.24, "300 K": 1.47, "400 K": 1.81, "500 K": 2.03, "600 K": 2.18}, "notes_on_the_results": {"cautions": ["In this cell, halving or doubling the Gaussian changes the value at 100 K by 27%."]}}, "run_times": ["r²SCAN+rVV10 relaxation, perturbation theory and Allen–Feldman sums in our DFT code (118 atoms): 375 s on 16 vCPUs (AMD EPYC)."]}